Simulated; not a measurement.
{"formula": "Cd2ScTaO6", "space_group": "P2_1/c", "property": "relaxed structure and formation energy", "method": {"name": "r²SCAN", "program": "dft", "known_error": "On oxides and halides in our tests, it missed measured formation enthalpies by 0.07 eV per atom and volumes by 1% on average. Its competing phases and elements may have used any of our builds. Put on one zero, their energies agreed within 0.13 meV per atom in nine of ten, but about one magnetic run in fifty ended in another state."}, "notes": ["A learned potential took the relaxation's first steps, and DFT finished it. No distortion of lower symmetry was looked for, except any that an order of spins or orbitals brings, so the crystal may be unstable against one.", "The values with spin–orbit coupling rest on a further run, with no atom moved. All the others leave it out.", "The hull is built from a list of measured and predicted phases of these elements, in the same method. Most of those were relaxed by a learned potential and then loosely by DFT, which in a few left the potential's cell as it was.", "In our tests the cohesive energies of 22 transition metals missed by 0.4 eV per atom on average, and a compound carries its elements' errors in proportion.", "A label such as O1 counts that element's sites, in the structure's order.", "The formation energy is relative to hcp Cd, hcp Sc (ferromagnetic in r²SCAN, unlike the real metal; the moments lower that metal by about 40 meV per Sc atom), bcc Ta and O₂ molecules.", "Our list of phases has no other structure of this formula, so none was compared.", "In a wide-gap oxide of Ti, V, Nb, Ta, Mo or W, the gap in r²SCAN is typically 0 to 15% below the measured edge of absorption, by our tests."], "structure": {"cell": {"a": 5.437, "b": 5.593, "c": 9.556, "beta": 124.58}, "sites": [["Cd", "4e", 0.2604, 0.0453, 0.7499], ["Sc", "2a", 0, 0, 0], ["Ta", "2d", 0.5, 0, 0.5], ["O", "4e", 0.1523, 0.0434, 0.2577], ["O", "4e", 0.2543, 0.6898, 0.0533], ["O", "4e", 0.3741, 0.2037, 0.0587]], "relaxed_in": "r²SCAN", "before_relaxation": {"source": "a calculated one from the Alexandria database", "space_group": "P2_1/c", "cell": {"a": 5.5, "b": 5.654, "c": 9.667, "beta": 124.53}, "sites": [["Cd", "4e", 0.2598, 0.0428, 0.7503], ["Sc", "2a", 0, 0, 0], ["Ta", "2d", 0.5, 0, 0.5], ["O", "4e", 0.1543, 0.042, 0.2577], ["O", "4e", 0.2547, 0.6911, 0.0523], ["O", "4e", 0.3715, 0.2048, 0.0577]]}}, "values": {"formation_energy_eV_per_atom": -2.596, "energy_above_hull_meV_per_atom": 0, "cohesive_energy_eV_per_atom": 5.71, "band_gap_eV": 3.27, "gap_is_direct": true, "least_direct_gap_eV": 3.27, "density_g_per_cm3": 7.59, "volume_Å3_per_atom": 11.96, "magnetic_order": "none", "formation_energy_with_spin_orbit_eV_per_atom": -2.593, "band_gap_with_spin_orbit_eV": 3.27, "least_direct_gap_with_spin_orbit_eV": 3.27, "dimensions_of_bonding": 3, "is_polar": false, "nearest_neighbours_Å": {"Ta–O": 1.99, "Sc–O": 2.09, "Cd–O": 2.26}, "neighbours": {"Cd": "8 O at 2.26 to 2.79 Å [2 more O at 3.27 to 3.35 Å]", "Sc": "6 O (2 at 2.09, 2 at 2.11 and 2 at 2.12 Å) [ScO₆ octahedron, angles 87 to 93°]", "Ta": "6 O (4 at 1.99 and 2 at 2.01 Å) [TaO₆ octahedron]", "O1": "1 Ta at 2.01 Å, 1 Sc at 2.12 Å and 2 Cd at 2.26 and 2.39 Å", "O2": "1 Ta at 1.99 Å, 1 Sc at 2.09 Å and 3 Cd (1 at 2.28, 1 at 2.66 and 1 at 2.77 Å)", "O3": "1 Ta at 1.99 Å, 1 Sc at 2.11 Å and 3 Cd (1 at 2.26, 1 at 2.64 and 1 at 2.79 Å)"}, "shortest_distances_of_other_pairs_Å": {"Cd–Sc": 3.22, "Cd–Ta": 3.22, "Cd–Cd": 3.82, "Sc–Ta": 3.9}, "lowest_mixture_of_other_formulas": [{"formula": "Cd2Ta2O7", "space_group": "Fd-3m", "share_of_atoms": 0.55, "formation_energy_eV_per_atom": -2.502, "structure_is_from": "the Materials Project"}, {"formula": "Sc2O3", "space_group": "Ia-3", "share_of_atoms": 0.25, "formation_energy_eV_per_atom": -3.857, "structure_is_from": "the Materials Project"}, {"formula": "CdO", "space_group": "Fm-3m", "share_of_atoms": 0.2, "formation_energy_eV_per_atom": -1.257, "structure_is_from": "the Materials Project"}], "energy_above_that_mixture_meV_per_atom": -4}, "notes_on_the_results": {"notes": ["Through its 8 O, Cd shares faces with 1 Sc and 1 Ta, edges with 4 Cd, 2 Sc and 2 Ta, and corners with 6 Cd, 1 Sc and 1 Ta. Through its 6 O, Sc shares faces with 2 Cd, edges with 4 Cd, and corners with 2 Cd and 6 Ta. Through its 6 O, Ta shares faces with 2 Cd, edges with 4 Cd, and corners with 2 Cd and 6 Sc.", "The relaxed crystal is itself among the listed phases, one from Alexandria.", "No moments survive from a start with parallel spins.", "The band gap is direct, at Γ."]}, "run_times": {"relaxation_and_ground_state": ["The learned potential PET-MAD, first guess at the structure, which DFT may not use (20 atoms): 17 s on 4 vCPUs (AMD EPYC).", "r²SCAN single point, 2 runs (20 atoms): 7 s (24 k-points) and 17 s (36 k-points, spin-polarised) on 4 vCPUs (AMD EPYC).", "r²SCAN single point (20 atoms, 160 k-points): 11 s on 16 vCPUs (Intel Xeon).", "r²SCAN relaxation (20 atoms, 36 k-points, 5 steps): 7 s on 16 vCPUs (AMD EPYC).", "r²SCAN single point with band energies (20 atoms, 36 k-points, bands at 91 k-points): 23 s on 16 vCPUs (Intel Xeon).", "r²SCAN single point with band energies (20 atoms, 36 k-points, bands at 5 k-points): 8 s on 4 vCPUs (AMD EPYC).", "r²SCAN+SOC single point with band energies (20 atoms, 24 k-points, bands at 13 k-points): 17 s on 16 vCPUs (Intel Xeon).", "Together these used 19 vCPU-minutes."]}}